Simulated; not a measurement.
{"formula": "LaWON2", "space_group": "P2_1/c", "property": "electric field gradients and quadrupole couplings", "method": {"name": "r²SCAN", "program": "dft", "known_error": "In our tests on 74 crystals, 83 quadrupole couplings of various elements lay typically 10% from the measured ones, and within 25% four times in five, though small ones can be far off."}, "notes": ["The gradients are for atoms at rest. Vzz is the tensor's principal value of largest size. A coupling is the size of eQVzz/h, for the isotope's tabulated quadrupole moment Q (Stone, IAEA, INDC(NDS)-0833, 2021). A site's number counts its element's sites in the structure's order.", "Spin–orbit coupling is left out, which can move the gradients at and beside W. In our tests it moved some heavy elements' by next to nothing, and Bi's in Bi₂Se₃ by over half.", "We haven't compared a gradient at W1 and W2 with measurement, so the known error doesn't cover it."], "structure": {"cell": {"a": 7.936, "b": 7.967, "c": 11.306, "beta": 134.6}, "sites": [["La", "4e", 0.015, 0.2398, 0.0057], ["La", "4e", 0.4847, 0.7428, 0.4929], ["W", "4e", 0.0227, 0.0007, 0.2642], ["W", "4e", 0.494, 0.5022, 0.2357], ["O", "4e", 0.2172, 0.5247, 0.5], ["O", "4e", 0.2955, 0.0171, 0.7955], ["N", "4e", -0.002, 0.7499, 0.231], ["N", "4e", 0.2228, 0.5193, 0.9999], ["N", "4e", 0.2794, 0.0133, 0.2793], ["N", "4e", 0.4903, 0.2488, 0.2275]], "relaxed_in": "r²SCAN", "starting_structure": "a calculated one from the Open Quantum Materials Database"}, "values": {"sites": {"La1": {"Vzz_1e21_V_per_m2": -9.42, "asymmetry": 0.72, "isotope": "139La", "quadrupole_coupling_size_MHz": 46.9, "highest_NQR_line_MHz": 9.5}, "La2": {"Vzz_1e21_V_per_m2": 8.54, "asymmetry": 0.58, "isotope": "139La", "quadrupole_coupling_size_MHz": 42.6, "highest_NQR_line_MHz": 8.8}, "W1": {"Vzz_1e21_V_per_m2": -18.3, "asymmetry": 0.38}, "W2": {"Vzz_1e21_V_per_m2": -18.1, "asymmetry": 0.45}, "O1": {"Vzz_1e21_V_per_m2": 3.68, "asymmetry": 0.38, "isotope": "17O", "quadrupole_coupling_size_MHz": 2.28, "highest_NQR_line_MHz": 0.665}, "O2": {"Vzz_1e21_V_per_m2": 3.44, "asymmetry": 0.47, "isotope": "17O", "quadrupole_coupling_size_MHz": 2.13, "highest_NQR_line_MHz": 0.614}, "N1": {"Vzz_1e21_V_per_m2": -2.43, "asymmetry": 0.18, "Vzz_axis": "towards a neighbouring W", "isotope": "14N", "quadrupole_coupling_size_MHz": 1.2, "highest_NQR_line_MHz": 0.956}, "N2": {"Vzz_1e21_V_per_m2": -2.47, "asymmetry": 0.59, "Vzz_axis": "towards a neighbouring W", "isotope": "14N", "quadrupole_coupling_size_MHz": 1.22, "highest_NQR_line_MHz": 1.1}, "N3": {"Vzz_1e21_V_per_m2": -2.51, "asymmetry": 0.58, "Vzz_axis": "along a (towards a neighbouring W)", "isotope": "14N", "quadrupole_coupling_size_MHz": 1.24, "highest_NQR_line_MHz": 1.11}, "N4": {"Vzz_1e21_V_per_m2": -2.43, "asymmetry": 0.31, "Vzz_axis": "towards a neighbouring W", "isotope": "14N", "quadrupole_coupling_size_MHz": 1.2, "highest_NQR_line_MHz": 0.996}}}, "ground_state": {"method": "r²SCAN", "program": "dft", "energy_above_hull_meV_per_atom": 0, "magnetic_order": "none"}, "notes_on_the_results": {"notes": ["By Löwdin's projections, N1's p orbital along the axis of Vzz holds 1.45 electrons, and the two across it 1.37 each on average; N2's p orbital along the axis of Vzz holds 1.41 electrons, and the two across it 1.36 each on average; N3's p orbital along the axis of Vzz holds 1.41 electrons, and the two across it 1.36 each on average. These counts move charge from anions to cations, so they compare only between sites with like neighbours, and to about 0.03 electron. In our tests an imbalance of under 0.2 electron followed the gradient poorly.", "At La1, La2, W1, W2, O1 and O2, a coarser mesh of k-points may change the gradient by up to a quarter, or by 0.04 × 10²¹ V/m² where it is small."]}, "run_times": {"this_property": ["r²SCAN single point with electric field gradients, 2 runs (40 atoms): 36 s (120 k-points) and 42 s (200 k-points) on 16 vCPUs (AMD EPYC).", "r²SCAN single point (40 atoms, 200 k-points): 86 s on 16 vCPUs (AMD EPYC).", "Together these used 44 vCPU-minutes."]}}